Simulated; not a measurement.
{"material": "amorphous Al₀.₉Mg₀.₁O₁.₂₄N₀.₁₄ on GaN", "family": "amorphous insulators on GaN and silicon carbide", "design": {"channel": "GaN", "host": "Al", "guest": "Mg", "share": 0.1, "nitrogen": 0.1}, "what": "one periodic stack of amorphous Al₀.₉Mg₀.₁O₁.₂₄N₀.₁₄ and GaN(0001), with two interfaces", "formula": "Al51Ga120Mg6H18N129O78", "method": "Quenched from the melt with the learned potential PET-MAD, and partly relaxed in r²SCAN with the channel's inner planes held. The barriers use this stack's line-up, HSE06 edges for the channel, and dielectric-dependent PBE0 edges for the vibrating glass. The channel is two mirrored halves, whose backs are capped with hydrogen and face each other across a gap.", "check_against_measurements": {"summary": "Barriers for holes were compared with 18 photoemission values from three groups, mostly of simple oxides on GaN. A change of insulator within one group's values was 0.63 eV off, against 1.03 eV for predicting no change, but among the metal oxides alone it was hardly better than predicting no change. Barriers for electrons failed the same check (1.6 eV off, no better than no change), and oxynitrides, the interface's own dipole and the other properties are unchecked.", "properties": {"barrier for holes": {"bar": "missed, with an error in a change of 0.63 eV, where 0.5 was allowed and predicting no change gives 1.03", "least_change_taken_as_resolved": "0.65 eV"}}, "failed": {"barrier for electrons": "an error in a change of 1.63 eV, against a bar of 0.50 and 1.60 for predicting no change"}}, "known_limit": "Against 12 measured cases on GaN and SiC, ten of this method's conduction edges were within about 0.8 eV, as often high as low. MgO's was about 3 eV too low, and that of an oxide of Al and Ti 1.5 eV too high. So a change in the barrier for electrons between insulators was no better than predicting none.", "caveats": ["By our own rule, a cell is partly crystallised if its cations' strongest Bragg peak is over half a perfect crystal's. Glassy ones have 0.15 to 0.4 of it, and some lie between.", "The hybrid's gaps of these glasses can miss those of real films by about 2 eV either way. Silica's is 9.9 eV against a measured 8.9 (Afanas'ev and Stesmans, 2000), and MgO's barriers on GaN are 2.3 eV for holes and 0.1 for electrons, against a measured 1.2 and 2.8 (Supardan and colleagues, 2019)."], "against_photoemission": "This very pair wasn't compared. In the check's Al₂O₃ on GaN, the insulator's conduction edge over the channel's valence edge is 0.13 eV above the median of 3 series of measurements (whose values span 0.8 eV), and the barrier for holes is within 0.1 eV of the median of 2 series of measurements (whose values span 0.8 eV). Nitrogen moves the valence edge, and this design may miss by another amount.", "quench_ps": 13.8, "partly_crystallised": false, "strongest_bragg_peak_of_the_cations": 0.314, "barriers_ev": {"electrons": 2.586, "holes": 0.72}, "r2scan_gap_at_one_k_point_ev": 0.985, "largest_force_left_ev_angstrom": 0.054, "structure_from_learned_potential": {"lattice_angstrom": [[9.567, 5.524, 0.0], [-9.567, 5.524, 0.0], [0.0, 0.0, 46.64]], "sites_fractional": [["Ga", 0.0009, 0.5001, 0.6008], ["Ga", 0.1655, 0.8392, 0.6024], ["Ga", 0.0023, 0.0037, 0.5974], ["Ga", 0.1715, 0.337, 0.6006], ["Ga", 0.3287, 0.6647, 0.6051], ["Ga", 0.3381, 0.1755, 0.6003], ["Ga", 0.5088, 0.5128, 0.6025], ["Ga", 0.6754, 0.8346, 0.6006], ["Ga", 0.4963, 0.9958, 0.6008], ["Ga", 0.671, 0.332, 0.6003], ["Ga", 0.834, 0.6626, 0.602], ["Ga", 0.8315, 0.1647, 0.599], ["N", 0.1678, 0.6716, 0.5893], ["N", 0.3337, 0.0043, 0.5881], ["N", 0.1712, 0.1721, 0.5863], ["N", 0.3381, 0.5065, 0.5883], ["N", 0.5, 0.8284, 0.59], ["N", 0.5065, 0.3418, 0.5892], ["N", 0.6717, 0.6681, 0.587], ["N", 0.8349, 0.0015, 0.5857], ["N", 0.6625, 0.1616, 0.5867], ["N", 0.8359, 0.4965, 0.5864], ["N", 0.9985, 0.8327, 0.5877], ["N", 0.0018, 0.3327, 0.5881], ["Ga", 0.1674, 0.6676, 0.5465], ["Ga", 0.3331, 0.0004, 0.5459], ["Ga", 0.1676, 0.168, 0.5448], ["Ga", 0.3347, 0.5019, 0.5462], ["Ga", 0.4996, 0.8317, 0.5466], ["Ga", 0.5013, 0.3352, 0.5461], ["Ga", 0.6674, 0.6663, 0.5456], ["Ga", 0.833, 0.9998, 0.5446], ["Ga", 0.6658, 0.1659, 0.5452], ["Ga", 0.8338, 0.4997, 0.5453], ["Ga", 0.9995, 0.8321, 0.5457], ["Ga", 0.0004, 0.3334, 0.5457], ["N", 0.0, 0.5, 0.5322], ["N", 0.1667, 0.8333, 0.5322], ["N", 0.0, 0.0, 0.5322], ["N", 0.1667, 0.3333, 0.5322], ["N", 0.3333, 0.6667, 0.5322], ["N", 0.3333, 0.1667, 0.5322], ["N", 0.5, 0.5, 0.5322], ["N", 0.6667, 0.8333, 0.5322], ["N", 0.5, 0.0, 0.5322], ["N", 0.6667, 0.3333, 0.5322], ["N", 0.8333, 0.6667, 0.5322], ["N", 0.8333, 0.1667, 0.5322], ["Ga", 0.0, 0.5, 0.4902], ["Ga", 0.1667, 0.8333, 0.4902], ["Ga", 0.0, 0.0, 0.4902], ["Ga", 0.1667, 0.3333, 0.4902], ["Ga", 0.3333, 0.6667, 0.4902], ["Ga", 0.3333, 0.1667, 0.4902], ["Ga", 0.5, 0.5, 0.4902], ["Ga", 0.6667, 0.8333, 0.4902], ["Ga", 0.5, 0.0, 0.4902], ["Ga", 0.6667, 0.3333, 0.4902], ["Ga", 0.8333, 0.6667, 0.4902], ["Ga", 0.8333, 0.1667, 0.4902], ["N", 0.1667, 0.6667, 0.4765], ["N", 0.3333, 1.0, 0.4765], ["N", 0.1667, 0.1667, 0.4765], ["N", 0.3333, 0.5, 0.4765], ["N", 0.5, 0.8333, 0.4765], ["N", 0.5, 0.3333, 0.4765], ["N", 0.6667, 0.6667, 0.4765], ["N", 0.8333, 1.0, 0.4765], ["N", 0.6667, 0.1667, 0.4765], ["N", 0.8333, 0.5, 0.4765], ["N", 0.0, 0.8333, 0.4765], ["N", 1.0, 0.3333, 0.4765], ["Ga", 0.1667, 0.6667, 0.4345], ["Ga", 0.3333, 1.0, 0.4345], ["Ga", 0.1667, 0.1667, 0.4345], ["Ga", 0.3333, 0.5, 0.4345], ["Ga", 0.5, 0.8333, 0.4345], ["Ga", 0.5, 0.3333, 0.4345], ["Ga", 0.6667, 0.6667, 0.4345], ["Ga", 0.8333, 1.0, 0.4345], ["Ga", 0.6667, 0.1667, 0.4345], ["Ga", 0.8333, 0.5, 0.4345], ["Ga", 0.0, 0.8333, 0.4345], ["Ga", 1.0, 0.3333, 0.4345], ["N", 0.0, 0.5, 0.4208], ["N", 0.1667, 0.8333, 0.4208], ["N", 0.0, 0.0, 0.4208], ["N", 0.1667, 0.3333, 0.4208], ["N", 0.3333, 0.6667, 0.4208], ["N", 0.3333, 0.1667, 0.4208], ["N", 0.5, 0.5, 0.4208], ["N", 0.6667, 0.8333, 0.4208], ["N", 0.5, 0.0, 0.4208], ["N", 0.6667, 0.3333, 0.4208], ["N", 0.8333, 0.6667, 0.4208], ["N", 0.8333, 0.1667, 0.4208], ["Ga", 0.0, 0.5, 0.3788], ["Ga", 0.1667, 0.8333, 0.3788], ["Ga", 0.0, 0.0, 0.3788], ["Ga", 0.1667, 0.3333, 0.3788], ["Ga", 0.3333, 0.6667, 0.3788], ["Ga", 0.3333, 0.1667, 0.3788], ["Ga", 0.5, 0.5, 0.3788], ["Ga", 0.6667, 0.8333, 0.3788], ["Ga", 0.5, 0.0, 0.3788], ["Ga", 0.6667, 0.3333, 0.3788], ["Ga", 0.8333, 0.6667, 0.3788], ["Ga", 0.8333, 0.1667, 0.3788], ["N", 0.1667, 0.6667, 0.3651], ["N", 0.3333, 1.0, 0.3651], ["N", 0.1667, 0.1667, 0.3651], ["N", 0.3333, 0.5, 0.3651], ["N", 0.5, 0.8333, 0.3651], ["N", 0.5, 0.3333, 0.3651], ["N", 0.6667, 0.6667, 0.3651], ["N", 0.8333, 1.0, 0.3651], ["N", 0.6667, 0.1667, 0.3651], ["N", 0.8333, 0.5, 0.3651], ["N", 0.0, 0.8333, 0.3651], ["N", 1.0, 0.3333, 0.3651], ["H", 0.3333, 1.0, 0.3432], ["H", 0.1667, 0.1667, 0.3432], ["H", 0.3333, 0.5, 0.3432], ["H", 0.5, 0.8333, 0.3432], ["H", 0.6667, 0.6667, 0.3432], ["H", 0.6667, 0.1667, 0.3432], ["H", 0.8333, 0.5, 0.3432], ["H", 0.0, 0.8333, 0.3432], ["H", 1.0, 0.3333, 0.3432], ["Ga", 0.9963, 0.5006, 0.9996], ["Ga", 0.1728, 0.8462, 0.0031], ["Ga", 0.0001, 0.0043, 0.0004], ["Ga", 0.1646, 0.3363, 0.9995], ["Ga", 0.3349, 0.6636, 0.9973], ["Ga", 0.3355, 0.1667, 0.0014], ["Ga", 0.5001, 0.4997, 0.0027], ["Ga", 0.6659, 0.8296, 0.9994], ["Ga", 0.501, 0.9997, 0.003], ["Ga", 0.6668, 0.3371, 0.0013], ["Ga", 0.8428, 0.6765, 0.9946], ["Ga", 0.8291, 0.1669, 0.9999], ["N", 0.1687, 0.67, 0.0105], ["N", 0.3406, 0.0056, 0.017], ["N", 0.1687, 0.1714, 0.013], ["N", 0.3311, 0.4996, 0.0139], ["N", 0.4983, 0.8284, 0.0134], ["N", 0.5016, 0.3353, 0.0152], ["N", 0.6727, 0.6674, 0.0125], ["N", 0.8301, 0.9994, 0.0133], ["N", 0.6666, 0.1703, 0.0146], ["N", 0.8344, 0.5073, 0.0127], ["N", 0.0002, 0.8378, 0.0142], ["N", 0.9983, 0.3357, 0.0137], ["Ga", 0.1675, 0.6668, 0.0549], ["Ga", 0.3346, 0.0011, 0.0574], ["Ga", 0.167, 0.1674, 0.0555], ["Ga", 0.3325, 0.4998, 0.0558], ["Ga", 0.4997, 0.8317, 0.0555], ["Ga", 0.5004, 0.3333, 0.0565], ["Ga", 0.6693, 0.6676, 0.055], ["Ga", 0.8327, 0.9998, 0.0554], ["Ga", 0.6671, 0.1675, 0.0562], ["Ga", 0.8337, 0.5022, 0.055], ["Ga", 0.9986, 0.8332, 0.0556], ["Ga", 0.9997, 0.3335, 0.0556], ["N", 0.0, 0.5, 0.0694], ["N", 0.1667, 0.8333, 0.0694], ["N", 0.0, 0.0, 0.0694], ["N", 0.1667, 0.3333, 0.0694], ["N", 0.3333, 0.6667, 0.0694], ["N", 0.3333, 0.1667, 0.0694], ["N", 0.5, 0.5, 0.0694], ["N", 0.6667, 0.8333, 0.0694], ["N", 0.5, 0.0, 0.0694], ["N", 0.6667, 0.3333, 0.0694], ["N", 0.8333, 0.6667, 0.0694], ["N", 0.8333, 0.1667, 0.0694], ["Ga", 0.0, 0.5, 0.1114], ["Ga", 0.1667, 0.8333, 0.1114], ["Ga", 0.0, 0.0, 0.1114], ["Ga", 0.1667, 0.3333, 0.1114], ["Ga", 0.3333, 0.6667, 0.1114], ["Ga", 0.3333, 0.1667, 0.1114], ["Ga", 0.5, 0.5, 0.1114], ["Ga", 0.6667, 0.8333, 0.1114], ["Ga", 0.5, 0.0, 0.1114], ["Ga", 0.6667, 0.3333, 0.1114], ["Ga", 0.8333, 0.6667, 0.1114], ["Ga", 0.8333, 0.1667, 0.1114], ["N", 0.1667, 0.6667, 0.1251], ["N", 0.3333, 1.0, 0.1251], ["N", 0.1667, 0.1667, 0.1251], ["N", 0.3333, 0.5, 0.1251], ["N", 0.5, 0.8333, 0.1251], ["N", 0.5, 0.3333, 0.1251], ["N", 0.6667, 0.6667, 0.1251], ["N", 0.8333, 1.0, 0.1251], ["N", 0.6667, 0.1667, 0.1251], ["N", 0.8333, 0.5, 0.1251], ["N", 0.0, 0.8333, 0.1251], ["N", 1.0, 0.3333, 0.1251], ["Ga", 0.1667, 0.6667, 0.1671], ["Ga", 0.3333, 1.0, 0.1671], ["Ga", 0.1667, 0.1667, 0.1671], ["Ga", 0.3333, 0.5, 0.1671], ["Ga", 0.5, 0.8333, 0.1671], ["Ga", 0.5, 0.3333, 0.1671], ["Ga", 0.6667, 0.6667, 0.1671], ["Ga", 0.8333, 1.0, 0.1671], ["Ga", 0.6667, 0.1667, 0.1671], ["Ga", 0.8333, 0.5, 0.1671], ["Ga", 0.0, 0.8333, 0.1671], ["Ga", 1.0, 0.3333, 0.1671], ["N", 0.0, 0.5, 0.1808], ["N", 0.1667, 0.8333, 0.1808], ["N", 0.0, 0.0, 0.1808], ["N", 0.1667, 0.3333, 0.1808], ["N", 0.3333, 0.6667, 0.1808], ["N", 0.3333, 0.1667, 0.1808], ["N", 0.5, 0.5, 0.1808], ["N", 0.6667, 0.8333, 0.1808], ["N", 0.5, 0.0, 0.1808], ["N", 0.6667, 0.3333, 0.1808], ["N", 0.8333, 0.6667, 0.1808], ["N", 0.8333, 0.1667, 0.1808], ["Ga", 0.0, 0.5, 0.2227], ["Ga", 0.1667, 0.8333, 0.2227], ["Ga", 0.0, 0.0, 0.2227], ["Ga", 0.1667, 0.3333, 0.2227], ["Ga", 0.3333, 0.6667, 0.2227], ["Ga", 0.3333, 0.1667, 0.2227], ["Ga", 0.5, 0.5, 0.2227], ["Ga", 0.6667, 0.8333, 0.2227], ["Ga", 0.5, 0.0, 0.2227], ["Ga", 0.6667, 0.3333, 0.2227], ["Ga", 0.8333, 0.6667, 0.2227], ["Ga", 0.8333, 0.1667, 0.2227], ["N", 0.1667, 0.6667, 0.2365], ["N", 0.3333, 1.0, 0.2365], ["N", 0.1667, 0.1667, 0.2365], ["N", 0.3333, 0.5, 0.2365], ["N", 0.5, 0.8333, 0.2365], ["N", 0.5, 0.3333, 0.2365], ["N", 0.6667, 0.6667, 0.2365], ["N", 0.8333, 1.0, 0.2365], ["N", 0.6667, 0.1667, 0.2365], ["N", 0.8333, 0.5, 0.2365], ["N", 0.0, 0.8333, 0.2365], ["N", 1.0, 0.3333, 0.2365], ["H", 0.3333, 1.0, 0.2583], ["H", 0.1667, 0.1667, 0.2583], ["H", 0.3333, 0.5, 0.2583], ["H", 0.5, 0.8333, 0.2583], ["H", 0.6667, 0.6667, 0.2583], ["H", 0.6667, 0.1667, 0.2583], ["H", 0.8333, 0.5, 0.2583], ["H", 0.0, 0.8333, 0.2583], ["H", 1.0, 0.3333, 0.2583], ["O", 0.4944, 0.7081, 0.9093], ["O", 0.1121, 0.5485, 0.9122], ["N", 0.8722, 0.0341, 0.691], ["Al", 0.8282, 0.4424, 0.882], ["Al", 0.831, 0.617, 0.7037], ["O", 0.2651, 0.5675, 0.8605], ["Mg", 0.1267, 0.296, 0.8783], ["O", 0.3163, 0.2034, 0.64], ["O", 0.8928, 0.3312, 0.8014], ["Al", 0.331, 0.9282, 0.8426], ["O", 0.2898, 0.6633, 0.646], ["O", 0.995, 0.4807, 0.6413], ["O", 0.1769, 0.8006, 0.746], ["O", 0.538, 0.3282, 0.725], ["O", 0.8792, 0.5889, 0.9058], ["O", 0.8335, 0.8649, 0.7798], ["O", 0.8048, 0.309, 0.9083], ["Al", 0.6585, 0.138, 0.6533], ["Al", 0.9274, 0.2086, 0.8226], ["Mg", 0.6385, 0.9803, 0.9448], ["Al", 0.3247, 0.1133, 0.7902], ["Al", 0.681, 0.9815, 0.7011], ["O", 0.2192, 0.4278, 0.7832], ["O", 0.4742, 0.3129, 0.9106], ["O", 0.3689, 0.337, 0.7597], ["O", 0.0399, 0.5136, 0.7555], ["Al", 0.9063, 0.3311, 0.7634], ["N", 0.2111, 0.7962, 0.8675], ["Al", 0.1413, 0.6146, 0.8742], ["Al", 0.3852, 0.5729, 0.8851], ["Al", 0.0095, 0.2104, 0.7098], ["Al", 0.9796, 0.1664, 0.9463], ["O", 0.1262, 0.3306, 0.9591], ["Al", 0.8257, 0.0224, 0.7669], ["N", 0.5611, 0.8235, 0.679], ["Al", 0.8607, 0.8823, 0.8183], ["Al", 0.2149, 0.9001, 0.8977], ["O", 0.0179, 0.0421, 0.6369], ["Mg", 0.6786, 0.2896, 0.7125], ["Al", 0.3532, 0.3739, 0.656], ["Mg", 0.9787, 0.5279, 0.8165], ["O", 0.2669, 0.2008, 0.8123], ["O", 0.1474, 0.7911, 0.9293], ["Al", 0.6625, 0.995, 0.8442], ["Al", 0.5746, 0.4601, 0.8899], ["Al", 0.5423, 0.8496, 0.7563], ["O", 0.0398, 0.9284, 0.823], ["Al", 0.1663, 0.0484, 0.6529], ["O", 0.8205, 0.6085, 0.6386], ["O", 0.4853, 0.9874, 0.9635], ["O", 0.4933, 0.4861, 0.9627], ["O", 0.2035, 0.9505, 0.9694], ["Al", 0.0584, 0.8946, 0.9465], ["O", 0.7412, 0.709, 0.6924], ["O", 0.6743, 0.9964, 0.9024], ["Al", 0.822, 0.8701, 0.714], ["Al", 0.9839, 0.0142, 0.8946], ["O", 0.772, 0.4496, 0.6888], ["O", 0.9665, 0.1402, 0.7901], ["O", 0.5114, 0.0021, 0.8423], ["Al", 0.1321, 0.4686, 0.6597], ["Al", 0.599, 0.1199, 0.7684], ["O", 0.0953, 0.3301, 0.8378], ["O", 0.5025, 0.2014, 0.7809], ["O", 0.6577, 0.1257, 0.6905], ["O", 0.2784, 0.945, 0.8062], ["O", 0.9603, 0.8693, 0.7299], ["O", 0.1437, 0.1833, 0.7267], ["O", 0.1318, 0.9818, 0.6871], ["Al", 0.4186, 0.5202, 0.7769], ["Al", 0.6232, 0.7074, 0.6651], ["O", 0.9648, 0.4814, 0.9587], ["O", 0.6339, 0.8054, 0.9595], ["O", 0.3057, 0.8567, 0.6905], ["O", 0.6042, 0.5363, 0.7736], ["O", 0.3372, 0.6136, 0.9575], ["Al", 0.2343, 0.4915, 0.8229], ["O", 0.3505, 0.353, 0.6911], ["O", 0.5053, 0.5374, 0.6436], ["Al", 0.1991, 0.4811, 0.9354], ["N", 0.7047, 0.9104, 0.7355], ["O", 0.206, 0.3803, 0.6399], ["O", 0.7966, 0.1166, 0.638], ["O", 0.0918, 0.9592, 0.9102], ["O", 0.9155, 0.2034, 0.7416], ["Mg", 0.1606, 0.2281, 0.777], ["O", 0.6721, 0.3485, 0.9595], ["Al", 0.2174, 0.584, 0.7719], ["O", 0.0019, 0.0241, 0.9599], ["O", 0.6336, 0.5833, 0.9189], ["Al", 0.5476, 0.365, 0.761], ["Al", 0.0078, 0.6574, 0.7505], ["Al", 0.8566, 0.0054, 0.6531], ["Al", 0.1013, 0.8745, 0.793], ["Al", 0.8173, 0.1648, 0.8934], ["O", 0.0827, 0.1087, 0.8652], ["O", 0.658, 0.3861, 0.8708], ["N", 0.7442, 0.6929, 0.822], ["O", 0.3937, 0.1934, 0.963], ["O", 0.8328, 0.5987, 0.7414], ["O", 0.4836, 0.9738, 0.7447], ["N", 0.9711, 0.1652, 0.9075], ["O", 0.7299, 0.277, 0.7526], ["Al", 0.413, 0.8276, 0.6652], ["Al", 0.1262, 0.0129, 0.7289], ["O", 0.6998, 0.3055, 0.6392], ["O", 0.9689, 0.6951, 0.7874], ["N", 0.9032, 0.7209, 0.9552], ["O", 0.3107, 0.0682, 0.8589], ["O", 0.1686, 0.8902, 0.6409], ["Al", 0.6521, 0.8331, 0.8923], ["Al", 0.8104, 0.3212, 0.9467], ["Mg", 0.4771, 0.1748, 0.8832], ["O", 0.9709, 0.5066, 0.8587], ["O", 0.8184, 0.8423, 0.8994], ["O", 0.4233, 0.5564, 0.8156], ["O", 0.819, 0.0061, 0.831], ["Al", 0.3653, 0.0293, 0.9493], ["Al", 0.5779, 0.6486, 0.8364], ["Al", 0.5121, 0.64, 0.9439], ["O", 0.177, 0.6073, 0.808], ["O", 0.7963, 0.1777, 0.8562], ["Al", 0.7779, 0.6774, 0.7827], ["O", 0.3136, 0.0799, 0.7253], ["O", 0.5032, 0.5342, 0.8673], ["O", 0.162, 0.0251, 0.7694], ["O", 0.5994, 0.8077, 0.856], ["Al", 0.5159, 0.3513, 0.9466], ["O", 0.4954, 0.9914, 0.6412], ["Al", 0.3253, 0.9259, 0.7271], ["Al", 0.8365, 0.4757, 0.6545], ["Al", 0.812, 0.6952, 0.9209], ["O", 0.6604, 0.0098, 0.7823], ["Al", 0.179, 0.0825, 0.8401], ["O", 0.3795, 0.0265, 0.9125], ["Al", 0.1383, 0.8282, 0.678], ["Al", 0.352, 0.267, 0.7219], ["N", 0.4046, 0.6722, 0.7613], ["O", 0.7388, 0.8332, 0.6379], ["Al", 0.0135, 0.621, 0.9326], ["N", 0.8174, 0.1655, 0.9592], ["O", 0.2754, 0.4334, 0.9073], ["O", 0.067, 0.3649, 0.6896], ["O", 0.0017, 0.6789, 0.6904]]}, "structure_after_r2scan": {"lattice_angstrom": [[9.567, 5.524, 0.0], [-9.567, 5.524, 0.0], [0.0, 0.0, 46.64]], "sites_fractional": [["Ga", 0.0003, 0.4969, 0.6009], ["Ga", 0.1652, 0.836, 0.6018], ["Ga", 0.0017, 0.0011, 0.5981], ["Ga", 0.1709, 0.3337, 0.6008], ["Ga", 0.328, 0.6618, 0.6051], ["Ga", 0.3376, 0.1716, 0.6007], ["Ga", 0.508, 0.5093, 0.6032], ["Ga", 0.6743, 0.8318, 0.601], ["Ga", 0.4969, 0.9943, 0.6015], ["Ga", 0.673, 0.3319, 0.6016], ["Ga", 0.8321, 0.6594, 0.6013], ["Ga", 0.8306, 0.1621, 0.5999], ["N", 0.1671, 0.6685, 0.589], ["N", 0.3342, 0.002, 0.588], ["N", 0.1708, 0.1692, 0.5864], ["N", 0.3374, 0.5034, 0.5884], ["N", 0.4995, 0.8266, 0.5899], ["N", 0.5062, 0.3389, 0.5896], ["N", 0.6691, 0.6654, 0.5869], ["N", 0.8347, 0.9992, 0.586], ["N", 0.6628, 0.1599, 0.5869], ["N", 0.8367, 0.4939, 0.586], ["N", 0.9978, 0.8307, 0.5875], ["N", 0.0015, 0.3296, 0.5881], ["Ga", 0.1671, 0.6671, 0.5466], ["Ga", 0.3336, 0.0004, 0.546], ["Ga", 0.1675, 0.1677, 0.5451], ["Ga", 0.3347, 0.5016, 0.5465], ["Ga", 0.4995, 0.8317, 0.547], ["Ga", 0.5016, 0.3351, 0.5467], ["Ga", 0.6668, 0.666, 0.5457], ["Ga", 0.833, 0.9997, 0.545], ["Ga", 0.6658, 0.1659, 0.5457], ["Ga", 0.8338, 0.4991, 0.5454], ["Ga", 0.9993, 0.832, 0.5458], ["Ga", 0.0002, 0.3329, 0.546], ["N", 0.0, 0.5, 0.5322], ["N", 0.1667, 0.8333, 0.5322], ["N", 0.0, 0.0, 0.5322], ["N", 0.1667, 0.3333, 0.5322], ["N", 0.3333, 0.6667, 0.5322], ["N", 0.3333, 0.1667, 0.5322], ["N", 0.5, 0.5, 0.5322], ["N", 0.6667, 0.8333, 0.5322], ["N", 0.5, 0.0, 0.5322], ["N", 0.6667, 0.3333, 0.5322], ["N", 0.8333, 0.6667, 0.5322], ["N", 0.8333, 0.1667, 0.5322], ["Ga", 0.0, 0.5, 0.4902], ["Ga", 0.1667, 0.8333, 0.4902], ["Ga", 0.0, 0.0, 0.4902], ["Ga", 0.1667, 0.3333, 0.4902], ["Ga", 0.3333, 0.6667, 0.4902], ["Ga", 0.3333, 0.1667, 0.4902], ["Ga", 0.5, 0.5, 0.4902], ["Ga", 0.6667, 0.8333, 0.4902], ["Ga", 0.5, 0.0, 0.4902], ["Ga", 0.6667, 0.3333, 0.4902], ["Ga", 0.8333, 0.6667, 0.4902], ["Ga", 0.8333, 0.1667, 0.4902], ["N", 0.1667, 0.6667, 0.4765], ["N", 0.3333, 1.0, 0.4765], ["N", 0.1667, 0.1667, 0.4765], ["N", 0.3333, 0.5, 0.4765], ["N", 0.5, 0.8333, 0.4765], ["N", 0.5, 0.3333, 0.4765], ["N", 0.6667, 0.6667, 0.4765], ["N", 0.8333, 1.0, 0.4765], ["N", 0.6667, 0.1667, 0.4765], ["N", 0.8333, 0.5, 0.4765], ["N", 0.0, 0.8333, 0.4765], ["N", 1.0, 0.3333, 0.4765], ["Ga", 0.1667, 0.6667, 0.4345], ["Ga", 0.3333, 1.0, 0.4345], ["Ga", 0.1667, 0.1667, 0.4345], ["Ga", 0.3333, 0.5, 0.4345], ["Ga", 0.5, 0.8333, 0.4345], ["Ga", 0.5, 0.3333, 0.4345], ["Ga", 0.6667, 0.6667, 0.4345], ["Ga", 0.8333, 1.0, 0.4345], ["Ga", 0.6667, 0.1667, 0.4345], ["Ga", 0.8333, 0.5, 0.4345], ["Ga", 0.0, 0.8333, 0.4345], ["Ga", 1.0, 0.3333, 0.4345], ["N", 0.0, 0.5, 0.4208], ["N", 0.1667, 0.8333, 0.4208], ["N", 0.0, 0.0, 0.4208], ["N", 0.1667, 0.3333, 0.4208], ["N", 0.3333, 0.6667, 0.4208], ["N", 0.3333, 0.1667, 0.4208], ["N", 0.5, 0.5, 0.4208], ["N", 0.6667, 0.8333, 0.4208], ["N", 0.5, 0.0, 0.4208], ["N", 0.6667, 0.3333, 0.4208], ["N", 0.8333, 0.6667, 0.4208], ["N", 0.8333, 0.1667, 0.4208], ["Ga", 0.0, 0.5, 0.3788], ["Ga", 0.1667, 0.8333, 0.3788], ["Ga", 0.0, 0.0, 0.3788], ["Ga", 0.1667, 0.3333, 0.3788], ["Ga", 0.3333, 0.6667, 0.3788], ["Ga", 0.3333, 0.1667, 0.3788], ["Ga", 0.5, 0.5, 0.3788], ["Ga", 0.6667, 0.8333, 0.3788], ["Ga", 0.5, 0.0, 0.3788], ["Ga", 0.6667, 0.3333, 0.3788], ["Ga", 0.8333, 0.6667, 0.3788], ["Ga", 0.8333, 0.1667, 0.3788], ["N", 0.1667, 0.6667, 0.3651], ["N", 0.3333, 1.0, 0.3651], ["N", 0.1667, 0.1667, 0.3651], ["N", 0.3333, 0.5, 0.3651], ["N", 0.5, 0.8333, 0.3651], ["N", 0.5, 0.3333, 0.3651], ["N", 0.6667, 0.6667, 0.3651], ["N", 0.8333, 1.0, 0.3651], ["N", 0.6667, 0.1667, 0.3651], ["N", 0.8333, 0.5, 0.3651], ["N", 0.0, 0.8333, 0.3651], ["N", 1.0, 0.3333, 0.3651], ["H", 0.3333, 1.0, 0.3432], ["H", 0.1667, 0.1667, 0.3432], ["H", 0.3333, 0.5, 0.3432], ["H", 0.5, 0.8333, 0.3432], ["H", 0.6667, 0.6667, 0.3432], ["H", 0.6667, 0.1667, 0.3432], ["H", 0.8333, 0.5, 0.3432], ["H", 0.0, 0.8333, 0.3432], ["H", 1.0, 0.3333, 0.3432], ["Ga", 0.993, 0.4987, 0.9996], ["Ga", 0.1721, 0.8475, 0.0025], ["Ga", 0.998, 0.0011, 0.0005], ["Ga", 0.1612, 0.3332, 0.9998], ["Ga", 0.3286, 0.6619, 0.9987], ["Ga", 0.3345, 0.1682, 0.9999], ["Ga", 0.498, 0.498, 0.0023], ["Ga", 0.6629, 0.8292, 0.0003], ["Ga", 0.4985, 0.0004, 0.003], ["Ga", 0.6632, 0.3354, 0.0005], ["Ga", 0.8397, 0.6733, 0.9947], ["Ga", 0.827, 0.1654, 0.0003], ["N", 0.1645, 0.6697, 0.011], ["N", 0.3385, 0.0072, 0.0168], ["N", 0.1671, 0.1695, 0.013], ["N", 0.3288, 0.498, 0.014], ["N", 0.4943, 0.8281, 0.0139], ["N", 0.4998, 0.3348, 0.015], ["N", 0.6698, 0.6663, 0.0128], ["N", 0.8288, 0.9982, 0.0138], ["N", 0.6648, 0.1702, 0.0147], ["N", 0.8312, 0.5045, 0.0128], ["N", 0.9987, 0.8356, 0.0142], ["N", 0.9966, 0.335, 0.0141], ["Ga", 0.1665, 0.6669, 0.0549], ["Ga", 0.3344, 0.0016, 0.0571], ["Ga", 0.1672, 0.1672, 0.0553], ["Ga", 0.3324, 0.4994, 0.0557], ["Ga", 0.4992, 0.8321, 0.0557], ["Ga", 0.5002, 0.333, 0.0562], ["Ga", 0.6688, 0.667, 0.0549], ["Ga", 0.8326, 0.9997, 0.0556], ["Ga", 0.6669, 0.1678, 0.0561], ["Ga", 0.8329, 0.5016, 0.0548], ["Ga", 0.9983, 0.8329, 0.0555], ["Ga", 0.9995, 0.3335, 0.0556], ["N", 0.0, 0.5, 0.0694], ["N", 0.1667, 0.8333, 0.0694], ["N", 0.0, 0.0, 0.0694], ["N", 0.1667, 0.3333, 0.0694], ["N", 0.3333, 0.6667, 0.0694], ["N", 0.3333, 0.1667, 0.0694], ["N", 0.5, 0.5, 0.0694], ["N", 0.6667, 0.8333, 0.0694], ["N", 0.5, 0.0, 0.0694], ["N", 0.6667, 0.3333, 0.0694], ["N", 0.8333, 0.6667, 0.0694], ["N", 0.8333, 0.1667, 0.0694], ["Ga", 0.0, 0.5, 0.1114], ["Ga", 0.1667, 0.8333, 0.1114], ["Ga", 0.0, 0.0, 0.1114], ["Ga", 0.1667, 0.3333, 0.1114], ["Ga", 0.3333, 0.6667, 0.1114], ["Ga", 0.3333, 0.1667, 0.1114], ["Ga", 0.5, 0.5, 0.1114], ["Ga", 0.6667, 0.8333, 0.1114], ["Ga", 0.5, 0.0, 0.1114], ["Ga", 0.6667, 0.3333, 0.1114], ["Ga", 0.8333, 0.6667, 0.1114], ["Ga", 0.8333, 0.1667, 0.1114], ["N", 0.1667, 0.6667, 0.1251], ["N", 0.3333, 1.0, 0.1251], ["N", 0.1667, 0.1667, 0.1251], ["N", 0.3333, 0.5, 0.1251], ["N", 0.5, 0.8333, 0.1251], ["N", 0.5, 0.3333, 0.1251], ["N", 0.6667, 0.6667, 0.1251], ["N", 0.8333, 1.0, 0.1251], ["N", 0.6667, 0.1667, 0.1251], ["N", 0.8333, 0.5, 0.1251], ["N", 0.0, 0.8333, 0.1251], ["N", 1.0, 0.3333, 0.1251], ["Ga", 0.1667, 0.6667, 0.1671], ["Ga", 0.3333, 1.0, 0.1671], ["Ga", 0.1667, 0.1667, 0.1671], ["Ga", 0.3333, 0.5, 0.1671], ["Ga", 0.5, 0.8333, 0.1671], ["Ga", 0.5, 0.3333, 0.1671], ["Ga", 0.6667, 0.6667, 0.1671], ["Ga", 0.8333, 1.0, 0.1671], ["Ga", 0.6667, 0.1667, 0.1671], ["Ga", 0.8333, 0.5, 0.1671], ["Ga", 0.0, 0.8333, 0.1671], ["Ga", 1.0, 0.3333, 0.1671], ["N", 0.0, 0.5, 0.1808], ["N", 0.1667, 0.8333, 0.1808], ["N", 0.0, 0.0, 0.1808], ["N", 0.1667, 0.3333, 0.1808], ["N", 0.3333, 0.6667, 0.1808], ["N", 0.3333, 0.1667, 0.1808], ["N", 0.5, 0.5, 0.1808], ["N", 0.6667, 0.8333, 0.1808], ["N", 0.5, 0.0, 0.1808], ["N", 0.6667, 0.3333, 0.1808], ["N", 0.8333, 0.6667, 0.1808], ["N", 0.8333, 0.1667, 0.1808], ["Ga", 0.0, 0.5, 0.2227], ["Ga", 0.1667, 0.8333, 0.2227], ["Ga", 0.0, 0.0, 0.2227], ["Ga", 0.1667, 0.3333, 0.2227], ["Ga", 0.3333, 0.6667, 0.2227], ["Ga", 0.3333, 0.1667, 0.2227], ["Ga", 0.5, 0.5, 0.2227], ["Ga", 0.6667, 0.8333, 0.2227], ["Ga", 0.5, 0.0, 0.2227], ["Ga", 0.6667, 0.3333, 0.2227], ["Ga", 0.8333, 0.6667, 0.2227], ["Ga", 0.8333, 0.1667, 0.2227], ["N", 0.1667, 0.6667, 0.2365], ["N", 0.3333, 1.0, 0.2365], ["N", 0.1667, 0.1667, 0.2365], ["N", 0.3333, 0.5, 0.2365], ["N", 0.5, 0.8333, 0.2365], ["N", 0.5, 0.3333, 0.2365], ["N", 0.6667, 0.6667, 0.2365], ["N", 0.8333, 1.0, 0.2365], ["N", 0.6667, 0.1667, 0.2365], ["N", 0.8333, 0.5, 0.2365], ["N", 0.0, 0.8333, 0.2365], ["N", 1.0, 0.3333, 0.2365], ["H", 0.3333, 1.0, 0.2583], ["H", 0.1667, 0.1667, 0.2583], ["H", 0.3333, 0.5, 0.2583], ["H", 0.5, 0.8333, 0.2583], ["H", 0.6667, 0.6667, 0.2583], ["H", 0.6667, 0.1667, 0.2583], ["H", 0.8333, 0.5, 0.2583], ["H", 0.0, 0.8333, 0.2583], ["H", 1.0, 0.3333, 0.2583], ["O", 0.4924, 0.6836, 0.9109], ["O", 0.1079, 0.5322, 0.9123], ["N", 0.867, 0.0214, 0.6919], ["Al", 0.825, 0.4247, 0.8816], ["Al", 0.8224, 0.6028, 0.7024], ["O", 0.2593, 0.5432, 0.8619], ["Mg", 0.1181, 0.2761, 0.8791], ["O", 0.3133, 0.1944, 0.6403], ["O", 0.8825, 0.3085, 0.8022], ["Al", 0.3158, 0.9067, 0.8435], ["O", 0.2896, 0.6581, 0.6454], ["O", 0.996, 0.4751, 0.6411], ["O", 0.1617, 0.7774, 0.7438], ["O", 0.5278, 0.3075, 0.7261], ["O", 0.8825, 0.5749, 0.9053], ["O", 0.8179, 0.843, 0.7816], ["O", 0.8007, 0.2957, 0.909], ["Al", 0.6606, 0.1361, 0.6542], ["Al", 0.917, 0.1881, 0.8233], ["Mg", 0.6314, 0.978, 0.9452], ["Al", 0.3131, 0.0894, 0.7906], ["Al", 0.6758, 0.9709, 0.7018], ["O", 0.2108, 0.4069, 0.7846], ["O", 0.4621, 0.284, 0.9081], ["O", 0.362, 0.3212, 0.7605], ["O", 0.0333, 0.4951, 0.7582], ["Al", 0.8971, 0.3121, 0.7642], ["N", 0.2044, 0.7758, 0.869], ["Al", 0.137, 0.5951, 0.874], ["Al", 0.3789, 0.5486, 0.8867], ["Al", 0.0031, 0.195, 0.7105], ["Al", 0.9724, 0.1536, 0.9468], ["O", 0.1183, 0.3182, 0.96], ["Al", 0.8133, 0.0011, 0.768], ["N", 0.5553, 0.8139, 0.6798], ["Al", 0.8486, 0.8694, 0.8201], ["Al", 0.2085, 0.8846, 0.8982], ["O", 0.0156, 0.0347, 0.6377], ["Mg", 0.6775, 0.2844, 0.7131], ["Al", 0.3503, 0.3638, 0.6567], ["Mg", 0.9723, 0.503, 0.8169], ["O", 0.257, 0.1783, 0.8127], ["O", 0.142, 0.7785, 0.9309], ["Al", 0.6485, 0.982, 0.8462], ["Al", 0.5671, 0.4291, 0.8871], ["Al", 0.5324, 0.8295, 0.7565], ["O", 0.026, 0.9098, 0.8238], ["Al", 0.1634, 0.0391, 0.6538], ["O", 0.8021, 0.5935, 0.6368], ["O", 0.4835, 0.9937, 0.9639], ["O", 0.4907, 0.4903, 0.9623], ["O", 0.203, 0.9532, 0.9688], ["Al", 0.0526, 0.8805, 0.9465], ["O", 0.7328, 0.6964, 0.6925], ["O", 0.6657, 0.9801, 0.9034], ["Al", 0.8137, 0.8555, 0.7144], ["Al", 0.972, 0.9936, 0.8952], ["O", 0.7524, 0.4352, 0.6871], ["O", 0.9549, 0.1149, 0.7916], ["O", 0.4993, 0.996, 0.8469], ["Al", 0.1261, 0.4548, 0.6602], ["Al", 0.587, 0.0984, 0.7676], ["O", 0.0854, 0.3089, 0.8386], ["O", 0.4907, 0.1782, 0.7812], ["O", 0.6571, 0.1181, 0.6914], ["O", 0.2629, 0.9201, 0.807], ["O", 0.9493, 0.8476, 0.7299], ["O", 0.1355, 0.1638, 0.7273], ["O", 0.1213, 0.9612, 0.6871], ["Al", 0.4099, 0.4994, 0.7778], ["Al", 0.6177, 0.6996, 0.6654], ["O", 0.9633, 0.4728, 0.9591], ["O", 0.619, 0.8029, 0.9612], ["O", 0.294, 0.8392, 0.6897], ["O", 0.6011, 0.5152, 0.7757], ["O", 0.319, 0.6059, 0.9588], ["Al", 0.2268, 0.4688, 0.8239], ["O", 0.3397, 0.3318, 0.6915], ["O", 0.4995, 0.5294, 0.6443], ["Al", 0.1889, 0.4651, 0.936], ["N", 0.6972, 0.8955, 0.7361], ["O", 0.2035, 0.3716, 0.6403], ["O", 0.7965, 0.1106, 0.6386], ["O", 0.0833, 0.9428, 0.9105], ["O", 0.9143, 0.1895, 0.7428], ["Mg", 0.1486, 0.2067, 0.7772], ["O", 0.6708, 0.3457, 0.9593], ["Al", 0.2113, 0.5642, 0.7733], ["O", 0.9943, 0.0126, 0.9605], ["O", 0.6332, 0.5316, 0.9189], ["Al", 0.5382, 0.3444, 0.762], ["Al", 0.9972, 0.6351, 0.7518], ["Al", 0.8536, 0.9973, 0.6538], ["Al", 0.0847, 0.8554, 0.7939], ["Al", 0.8093, 0.1493, 0.8942], ["O", 0.0658, 0.0865, 0.8654], ["O", 0.657, 0.3631, 0.8687], ["N", 0.7369, 0.6814, 0.826], ["O", 0.397, 0.2031, 0.9618], ["O", 0.8328, 0.5665, 0.7379], ["O", 0.4709, 0.9512, 0.7444], ["N", 0.9614, 0.1466, 0.9083], ["O", 0.7211, 0.2569, 0.7532], ["Al", 0.4101, 0.8202, 0.665], ["Al", 0.1157, 0.9916, 0.7291], ["O", 0.7065, 0.3022, 0.6391], ["O", 0.9525, 0.6763, 0.7876], ["N", 0.8945, 0.7098, 0.9554], ["O", 0.2909, 0.0429, 0.86], ["O", 0.1676, 0.8845, 0.6401], ["Al", 0.6427, 0.8164, 0.8932], ["Al", 0.8064, 0.314, 0.9469], ["Mg", 0.4732, 0.1445, 0.8804], ["O", 0.9679, 0.4861, 0.8588], ["O", 0.8043, 0.8186, 0.9007], ["O", 0.4156, 0.535, 0.8167], ["O", 0.8024, 0.9897, 0.8325], ["Al", 0.3659, 0.0377, 0.9484], ["Al", 0.5671, 0.6344, 0.8378], ["Al", 0.4904, 0.64, 0.9475], ["O", 0.172, 0.5877, 0.8096], ["O", 0.7851, 0.1637, 0.8576], ["Al", 0.7626, 0.6593, 0.7879], ["O", 0.3029, 0.0599, 0.7257], ["O", 0.4985, 0.5168, 0.8684], ["O", 0.1504, 0.0028, 0.7699], ["O", 0.5822, 0.7918, 0.8575], ["Al", 0.5229, 0.3626, 0.9424], ["O", 0.4962, 0.9881, 0.6417], ["Al", 0.3136, 0.9054, 0.7265], ["Al", 0.8464, 0.4856, 0.6557], ["Al", 0.8033, 0.6693, 0.9206], ["O", 0.6464, 0.9896, 0.783], ["Al", 0.1654, 0.0629, 0.8406], ["O", 0.3743, 0.0091, 0.9124], ["Al", 0.1288, 0.8107, 0.6761], ["Al", 0.3431, 0.2478, 0.7224], ["N", 0.3972, 0.6514, 0.7624], ["O", 0.7341, 0.8268, 0.6383], ["Al", 0.014, 0.6069, 0.9317], ["N", 0.813, 0.1586, 0.9599], ["O", 0.2677, 0.4137, 0.9094], ["O", 0.0602, 0.3503, 0.6899], ["O", 0.9799, 0.6539, 0.6815]]}, "definitions": "The barrier for holes is the channel's valence edge less the insulator's, and that for electrons is the insulator's conduction edge less the channel's. By our own rule, the glass's valence edge passes over one filled level for every 20 anions, which in oxides usually puts it 0.2 to 0.7 eV under the highest, and with nitrogen can put it further. Its conduction edge passes over up to as many empty levels that are spread over fewer than ten atoms.", "run_times": ["r²SCAN and HSE06 on the channel's crystal (4 atoms): 11 s on 16 vCPUs (Intel Xeon).", "melt, quench and vibrations of the glass with PET-MAD, 6 runs (124 atoms): 2,934 to 4,886 s each on 4 vCPUs (AMD EPYC).", "r²SCAN relaxation of the glass in the DFT code, 6 runs (124 atoms): 130 to 419 s each on 16 vCPUs (Intel Xeon).", "levels of the glass in the DFT code, once with HSE06 and twice with dielectric-dependent PBE0, 6 runs (124 atoms): 230 to 488 s each on 16 vCPUs (Intel Xeon).", "melt and quench of the insulator on the channel with PET-MAD, 10 runs (312 atoms): 1,017 to 2,799 s each on 16 vCPUs (AMD EPYC, Intel Xeon).", "r²SCAN relaxation of the stack in the DFT code, 10 runs (402 atoms): 338 to 903 s each on 16 vCPUs (Intel Xeon)."]}